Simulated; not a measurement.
{"formula": "Rb2TlCaCl5", "space_group": "P4/mmm", "property": "refractive index and optical absorption", "method": {"name": "r²SCAN+rVV10 by independent particles, moved to HSE06's gap, without excitons, local fields, phonons or spin–orbit coupling", "program": "dft", "known_error": "In our tests on 54 crystals with direct gaps over 1.2 eV, it missed the refractive index measured below the gap by 3% on average, while Abbe numbers were about a quarter too high, and absorption near the edge was often only half the measured."}, "notes": ["If p, d or f levels of Tl form a band edge, spin–orbit coupling mixes them, which can shrink the spread between polarisations.", "The onsets share the error of HSE06's gap. In our tests on ten halides of Tl or Pb, HSE06 without spin–orbit coupling missed the measured gap by 0.3 eV on average, either way.", "In our tests on five halides of Tl or Pb, HSE06's gap with the coupling was 0.4 to 1.0 eV narrower than the measured one.", "The remaining notes are on the crystal's structure and ground state.", "Without spin–orbit coupling, the gap in r²SCAN+rVV10 of a halide of Tl or Pb is typically about 10% too narrow.", "With spin–orbit coupling a gap in r²SCAN+rVV10 is usually too narrow, so it needn't be nearer the real one than the gap without."], "caution": "Some of these results are doubtful; see the notes after them.", "values": {"refractive_index_at_long_wavelengths": 1.67, "electronic_permittivity": 2.78, "refractive_index_at_589_nm": 1.7, "refractive_index_at_589_nm_by_polarisation": {"across c": 1.69, "along c": 1.71}, "birefringence_at_long_wavelengths": 0.022, "birefringence_at_589_nm": 0.02, "abbe_number": 30, "onset_of_direct_absorption_at_1_per_μm_eV": 4.54, "onset_above_band_gap_eV": 0.01, "onset_of_direct_absorption_at_10_per_μm_eV": 5.16, "direct_absorption_at_589_nm_per_μm": 0, "efficiency_of_an_ideal_solar_cell_0.5_μm_thick_by_direct_absorption_percent": 0.0}, "structure": {"cell": {"a": 5.16, "c": 11.482}, "sites": [["Rb", "2g", 0, 0, 0.2844], ["Tl", "1c", 0.5, 0.5, 0], ["Ca", "1d", 0.5, 0.5, 0.5], ["Cl", "1a", 0, 0, 0], ["Cl", "2e", 0, 0.5, 0.5], ["Cl", "2h", 0.5, 0.5, 0.2638]], "relaxed_in": "r²SCAN+rVV10", "starting_structure": "a calculated one from the Alexandria database"}, "ground_state": {"method": "r²SCAN+rVV10", "program": "dft", "energy_above_hull_meV_per_atom": 73, "magnetic_order": "none"}, "notes_on_the_results": {"notes": ["Every transition is moved up by 0.66 eV, which makes the least direct gap 4.52 eV, as in HSE06. That is also its band gap.", "The transition across r²SCAN+rVV10's least direct gap, at R, is allowed: its Kane energy 2|p|²/m is 1.24 eV, as a mean over polarisations (1.9 across c and 0.00 along c).", "Some polarisation reaches 1 per μm at 4.53 eV, and at 5.30 eV all of them do, a spread of 0.77 eV. By axis, it is first reached at 4.53 eV across c and 5.30 eV along c.", "Up to 12 eV, the mean ε₂, smoothed by 0.1 eV, has 6 peaks, of which the lowest in energy and the most prominent are 1.5 at 5.4 eV, 2.1 at 6.2 eV, 2.6 at 7.2 eV and 3.1 at 9.2 eV.", "Spin–orbit coupling, which is left out, narrows the least direct gap by 0.27 eV, and may move the onsets by as much."]}, "run_times": {"this_property": ["HSE06 single point with band energies (9 atoms, 16 k-points, bands at 1 k-point): 9 s on 16 vCPUs (Intel Xeon).", "r²SCAN+rVV10 single point with independent-particle optics (9 atoms, 64 k-points, 96 bands, k·p interpolation between the k-points): 61 s on 4 vCPUs (Intel Xeon).", "r²SCAN+rVV10 single point with independent-particle optics (9 atoms, 64 k-points, 1 k-point for the optics, 31 empty bands): 32 s on 4 vCPUs (Intel Xeon).", "Together these used 8.6 vCPU-minutes."]}}